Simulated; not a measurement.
{"formula": "CoO2", "space_group": "P-3m1", "property": "magnetocrystalline anisotropy and orbital moments", "method": {"name": "r²SCAN with spin–orbit coupling, by second variation with a local stand-in for r²SCAN's exchange–correlation kernel in the spins' response", "program": "dft", "known_error": "Our tests hardly cover such a crystal, and so don't give its error."}, "notes": ["These values belong to the calculated collinear order, which may well not be the real one, and another order would have others.", "Orbital moments are means over a site's atoms, within atomic spheres, in second variation, and positive where parallel to the atom's spin.", "The finest k-mesh has 2,304 points, with 46 empty bands and a smearing of 0.05 eV.", "The anisotropy is for 0 K, and includes the dipolar energy. We haven't tested the orbital moments against measurements.", "The remaining notes are on the crystal's structure and ground state.", "A real form can lie above another if it is made at high pressure or temperature. DFT can also misrank two forms, as r²SCAN puts rutile above anatase, and hcp Co above bcc.", "In our tests on oxides, the gap in r²SCAN with a U missed measured ones by 0.5 eV on average, and was about as often too wide as too narrow.", "r²SCAN+U+rVV10 can choose the wrong magnetic order, or give one to a crystal that really has none."], "caution": "Some of these results are doubtful; see the notes after them.", "structure": {"cell": {"a": 2.803, "c": 4.345}, "sites": [["Co", "1a", 0, 0, 0], ["O", "2d", "1/3", "2/3", 0.2145]], "relaxed_in": "r²SCAN+U+rVV10 (U = 2.3 eV on Co)", "starting_structure": "a calculated one from the Materials Project"}, "values": {"anisotropy_constant_MJ_per_m3": 0.65, "anisotropy_energy_meV_per_magnetic_atom": 0.12, "easy_axis": "[0.50 1 −0.22]", "hard_axis": "a", "direction_is_clear_of_the_known_error": null, "orbital_moments_μB": {"spins along [0.50 1 −0.22]": {"Co": 0.07, "O": 0.003}, "spins along [0.35 0.70 1]": {"Co": 0.009, "O": 0.001}}}, "ground_state": {"method": "r²SCAN+U+rVV10", "program": "dft", "energy_above_hull_meV_per_atom": 201, "magnetic_order": "antiferromagnetic", "kind_of_order_is_decided_in_this_method": false}, "notes_on_the_results": {"notes": ["In the calculated order, spins are opposed in 2/3 of the Co–Co pairs at 2.80 Å. The real crystal's pattern can be another.", "These values may be far off, even in sign, since it is an insulator whose Co has 3 of one spin's d orbitals, and 2 of the other's, over 80% full.", "Spin–orbit coupling is added to the collinear state by second variation. In r²SCAN the spin moments within atomic spheres are Co ±0.88, O ±0.06 μB. This calculation leaves out the U, so its moments and gap differ from the ground state's. Without spin–orbit coupling, and on a rough k-mesh, the gap is about 0.3 eV.", "The easiest direction comes out as [0.50 1 −0.22]. Spins along [0.35 0.70 1] cost 0.120 meV per magnetic atom more, and along a, the hardest, 0.237. The barrier between the first two is K = 0.65 MJ/m³. In our tests on insulators semilocal functionals have missed by as much as this K, so which direction is easiest is in some doubt. The order has less symmetry than the crystal, and this is for the domain whose spins are reversed by the shortest step along [110] and kept by that along a.", "In meV per magnetic atom, the energy along [0.35 0.70 1] less that along [0.50 1 −0.22] is made of +0.124 from spin–orbit coupling in second variation and −0.004 from the dipolar fields of every atom's moment, an anion's too (without a sample's shape). Half the change in each element's spin–orbit energy is Co +0.141, O −0.010. That splits what two elements cause together equally between them, and would add up to the first part if second order were exact.", "The DFT code's own check of how the spins respond is poor here, so second variation may be far off a self-consistent result.", "The remaining notes are on the crystal's structure and ground state.", "Another structure of this formula, one from our own calculations in space group Pnnm, lies 86 meV per atom below the crystal.", "The magnetic order is undecided, since the states that were compared may fill their orbitals differently.", "In its magnetic order, a distortion strains the crystal by up to 0.9%, which is averaged out in the structure that is given."]}, "run_times": {"this_property": ["r²SCAN single point with force-theorem magnetic anisotropy, 2 runs (6 atoms, spin-polarised): 45 s (144 k-points) and 55 s (288 k-points) on 4 vCPUs (AMD EPYC).", "r²SCAN single point with force-theorem magnetic anisotropy (6 atoms, 288 k-points, 2,304-point k-mesh for the non-self-consistent bands, spin-polarised): 60 s on 16 vCPUs (AMD EPYC).", "pymatgen, Ewald sums of magnetic dipoles: 1 s on 4 vCPUs (AMD EPYC).", "Together these used 23 vCPU-minutes."]}}